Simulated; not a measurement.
{"formula": "FeNi3Zn", "space_group": "C2/m", "property": "orbital make-up of the electronic states", "method": {"name": "r²SCAN, with Löwdin's projections of the states", "program": "our DFT code", "known_error": "In our tests on 61 crystals, our DFT code and VASP agreed within 0.05 eV on a centre and 1 point on a share nine times in ten, but another choice of orbitals often changes a share by 10 to 60% of itself, and typically moves a centre by 0.1 eV, or by 0.3 for an early metal's d and 0.7 for a metal's p."}, "notes": ["Our DFT code projects the states on free atoms' orbitals, made orthogonal by Löwdin's method, and our own script averages over energy, so counts and shares are approximate.", "A shell's centre is the mean energy of the middle 80% of its filled states, over all its element's atoms, and its marks are the means around their 10% and 90% points. Its count includes its share of the bonds, so a formally empty shell has one too.", "In our tests against measurement (in arXiv:1505.05245 and arXiv:2007.11150), r²SCAN put the d states of Zn and Cd 1.6 to 3.2 eV too high.", "Energies are from the Fermi level, and states are counted down to −12 eV, or −17 for Zn 3d. A shell may have gaps between its marks, so its centre is a mean and needn't be a level. Weight in a distant band can pull a mark far out, and the centre too.", "Densities of states are of both spins, and are converged to about 5%, except beside narrow peaks and in dips. Those at the Fermi level are averaged over about 0.1 eV, so beside a steep edge they take in its tail.", "The rest of the states lies in shells that aren't named, such as most elements' outer s, or in no orbital, as between the atoms. Most metals' empty p shells aren't projected on, so their neighbours' counts and shares take in part of that weight.", "The remaining notes are on the crystal's structure and ground state.", "r²SCAN puts the magnetic metals Cr, Fe and Co too low in energy beside many of their compounds, so one that has been made can seem unstable, most of all where that element is among its competing phases.", "r²SCAN can give a metal moments that are too large, or that the real one lacks, and can choose the wrong order."], "structure": {"cell": {"a": 12.582, "b": 3.612, "c": 4.994, "beta": 98.17}, "sites": [["Fe", "4i", 0.099, 0, 0.038], ["Ni", "4i", 0.0975, 0, 0.5442], ["Ni", "4i", 0.3016, 0, 0.1493], ["Ni", "4i", 0.4996, 0, 0.254], ["Zn", "4i", 0.2999, 0, 0.6514]], "relaxed_in": "r²SCAN", "starting_structure": "a calculated one from the Alexandria database"}, "values": {"filled_shells": {"Fe 3d": {"electrons_per_atom": 6.6, "centre_eV": -3.4, "lower_mark_eV": -5.2, "upper_mark_eV": -1.1}, "Ni 3d": {"electrons_per_atom": 8.9, "centre_eV": -2.17, "lower_mark_eV": -4.0, "upper_mark_eV": -0.9}, "Zn 3d": {"electrons_per_atom": 10.0, "centre_eV": -7.59, "lower_mark_eV": -8.0, "upper_mark_eV": -6.8}}, "states_at_the_fermi_level_per_eV_per_atom": 0.59, "mean_states_per_eV_per_atom_in_ranges_from_the_fermi_level": {"−1.5 to 0 eV": 1.35, "−0.3 to 0 eV": 0.63, "0 to 0.3 eV": 0.66, "0 to 1.5 eV": 0.69}, "shares_at_the_fermi_level_percent": {"Ni 3d": 59, "Fe 3d": 22, "the rest": 19}, "states_at_the_fermi_level_per_eV_per_atom_of_its_element": {"Fe 3d": 0.65, "Ni 3d": 0.59, "Zn 3d": 0.012}}, "ground_state": {"method": "r²SCAN", "program": "our DFT code", "energy_above_hull_meV_per_atom": 65, "magnetic_order": "ferromagnetic"}, "notes_on_the_results": {"notes": ["Within 1.5 eV of the Fermi level the density of states, per eV and atom and averaged over about 0.1 eV, is highest (2.57) at −1.35 eV. Within 1.5 eV of the Fermi level it is lowest (0.58) at −0.35 eV."]}, "run_times": {"this_property": ["Our DFT code, r²SCAN single point with density of states (10 atoms, 700 k-points, 4,693-point k-mesh for the density of states, spin-polarised): 5.8 min on 16 vCPUs (Intel Xeon)."]}}